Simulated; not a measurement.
{"material": "amorphous Lu₀.₉Al₀.₁O₁.₅ on monolayer MoS₂", "family": "amorphous insulators on monolayer channels", "design": {"channel": "MoS2", "host": "Lu", "guest": "Al", "share": 0.1, "nitrogen": 0}, "what": "one periodic stack of amorphous Lu₀.₉Al₀.₁O₁.₅ and monolayer MoS₂, with two interfaces", "formula": "Al4Lu40Mo12H8O70S24", "method": "A stack is periodic, with one perfect trigonal prismatic sheet of 12 formula units between the two faces of a film of the insulator. The film was melted and quenched alone by the learned potential PET-MAD, with every mass set to 25 u, and four hydrogens on each face, which extra anions balance (two H₂O in an oxide). Restraints kept it within 21 Å, the anions apart, and each hydrogen on an anion near its face. That potential, with D3's dispersion, laid the sheet on the film and set the stack's height. Then r²SCAN+rVV10 relaxed its atoms for up to about eight steps at Γ, and r²SCAN at one other k-point lined up the sheet and the film's middle by the potentials at their atoms. The insulator's edges are medians over 6 cells of the glass alone, which PET-MAD quenched and r²SCAN relaxed. They are from PBE0 with 1/ε∞ of exact exchange, in one snapshot of PET-MAD's zero-point and 300 K vibrations. The sheet is cut from the 2H crystal, as r²SCAN+rVV10 relaxes that. Its edges are the free sheet's in HSE06, each moved as spin–orbit coupling moves r²SCAN's. The code is our DFT code, but for the crystal, the spin–orbit shifts and the glass's ε∞, which are VASP's.", "check_against_measurements": {"summary": "This method failed its check, against 20 barriers for holes by photoemission on MoS₂ and WS₂ of one or more layers. A change of insulator was 1.31 eV off (root mean square), where 0.5 was allowed and predicting no change gives 1.28. The values were 1.0 eV off, and the worst, one each of TiO₂ and ZnO, 2.5 eV. Three changes of channel on silica were 0.95 eV off, against 0.57. Six conduction edges by internal photoemission were from 0.4 eV too low to 1.4 eV too high. These figures are from before hydrogen was tethered to the anions in the melt. The channel's gap, which the barrier for electrons subtracts, is unchecked, as are the density, the permittivity and the bonds.", "properties": {}}, "caveats": ["The barriers rest on the dipoles of the film's faces, which the potential and the assumed amount of hydrogen set, and the standard errors leave that out. The potential feels no long-range field, and nothing keeps a film unpolarised. So a stack's barriers are for the film's middle, between faces whose own can differ by 2 eV. An insulator that is grown on a sheet may meet it quite differently, and its screening of the sheet's gap isn't included.", "A stack has a gap if r²SCAN gives it over 0.3 eV at its one k-point. The others are averaged in, and the mean is unsound if they are the majority.", "By our own rule, a cell is partly crystallised if its cations' strongest Bragg peak is over half a perfect crystal's. Glassy ones have 0.15 to 0.4 of it, and some lie between.", "The hybrid's gaps of these glasses can miss those of real films by about 2 eV either way. Silica's is 9.9 eV against a measured 8.9 (Afanas'ev and Stesmans, 2000).", "The quick quench leaves defects in some films, such as molecules of water, or silicon with under four anions."], "this_stack": {"electron_barrier_ev": 3.583, "hole_barrier_ev": 0.053, "r2scan_gap_at_one_k_point_ev": 0.93}, "mean_of_all_stacks": {"electron_barrier_ev": 3.189, "hole_barrier_ev": 0.446, "percent_with_a_gap": 100.0}, "partly_crystallised": false, "strongest_bragg_peak_of_the_cations": 0.274, "closest_pair_across_without_hydrogen": {"atoms": "S–O", "angstrom": 2.74}, "hydrogens_on_no_anion": 0, "oxygens_with_two_or_more_hydrogens": 0, "quench_ps": 15.0, "structure_from_learned_potential": {"lattice_angstrom": [[11.0, 0.0, 0.0], [-5.5, 9.526, 0.0], [0.0, 0.0, 25.518]], "sites_fractional": [["Mo", 0.1553, 0.6577, 0.0604], ["S", 0.8221, 0.3248, 0.9988], ["S", 0.8217, 0.3231, 0.1207], ["Mo", 0.3231, 0.9904, 0.0597], ["S", 0.9886, 0.6577, 0.9998], ["S", 0.9887, 0.657, 0.1218], ["Mo", 0.1548, 0.158, 0.0594], ["S", 0.8227, 0.8237, 0.9996], ["S", 0.8225, 0.8254, 0.1216], ["Mo", 0.3223, 0.4924, 0.0603], ["S", 0.9885, 0.1573, 0.9984], ["S", 0.989, 0.1584, 0.1206], ["Mo", 0.4905, 0.8247, 0.0604], ["S", 0.1554, 0.4915, 0.9993], ["S", 0.1517, 0.4891, 0.1205], ["Mo", 0.4894, 0.3246, 0.0601], ["S", 0.1551, 0.9902, 0.9991], ["S", 0.1585, 0.9937, 0.1204], ["Mo", 0.6567, 0.6576, 0.0606], ["S", 0.3228, 0.3263, 0.9991], ["S", 0.3198, 0.3251, 0.12], ["Mo", 0.8224, 0.991, 0.0601], ["S", 0.4905, 0.658, 0.9996], ["S", 0.4908, 0.6581, 0.1211], ["Mo", 0.657, 0.1571, 0.0597], ["S", 0.323, 0.8238, 0.9994], ["S", 0.3229, 0.8244, 0.1211], ["Mo", 0.8219, 0.49, 0.0605], ["S", 0.4899, 0.1577, 0.9991], ["S", 0.4903, 0.1557, 0.1201], ["Mo", 0.9889, 0.8244, 0.0608], ["S", 0.6562, 0.4913, 0.9995], ["S", 0.6566, 0.4912, 0.1213], ["Mo", 0.9869, 0.323, 0.0595], ["S", 0.656, 0.9902, 0.9991], ["S", 0.6567, 0.9918, 0.121], ["O", 0.2287, 0.5405, 0.6714], ["Lu", 0.0382, 0.3261, 0.6286], ["Lu", 0.6882, 0.6927, 0.5717], ["Lu", 0.2553, 0.4121, 0.7404], ["O", 0.8505, 0.6907, 0.6172], ["O", 0.9017, 0.7345, 0.3406], ["O", 0.6097, 0.8026, 0.8213], ["Lu", 0.7049, 0.0136, 0.6381], ["O", 0.4513, 0.7927, 0.6146], ["O", 0.173, 0.7611, 0.7683], ["O", 0.7174, 0.0265, 0.4836], ["Lu", 0.5765, 0.418, 0.4806], ["Lu", 0.8475, 0.0921, 0.4143], ["O", 0.949, 0.4222, 0.7412], ["O", 0.0641, 0.9599, 0.2417], ["Lu", 0.5505, 0.5891, 0.798], ["Lu", 0.9406, 0.9404, 0.3166], ["O", 0.6564, 0.3819, 0.3492], ["O", 0.078, 0.8666, 0.4406], ["O", 0.8631, 0.3829, 0.2556], ["Lu", 0.0669, 0.8853, 0.5855], ["O", 0.4901, 0.5352, 0.6068], ["O", 0.9067, 0.8453, 0.5274], ["O", 0.8834, 0.1701, 0.6821], ["O", 0.8682, 0.1885, 0.5775], ["Lu", 0.456, 0.2771, 0.702], ["O", 0.4621, 0.58, 0.3347], ["Lu", 0.729, 0.2212, 0.5186], ["O", 0.323, 0.7148, 0.5138], ["O", 0.1184, 0.1045, 0.5625], ["Lu", 0.91, 0.0439, 0.5344], ["Lu", 0.0875, 0.546, 0.2502], ["Lu", 0.5386, 0.875, 0.5309], ["O", 0.3941, 0.6438, 0.7549], ["O", 0.7481, 0.123, 0.7768], ["O", 0.3532, 0.2026, 0.4153], ["O", 0.2305, 0.4227, 0.4101], ["Lu", 0.2188, 0.0979, 0.4857], ["O", 0.0433, 0.1522, 0.464], ["O", 0.7124, 0.8929, 0.5723], ["O", 0.406, 0.2, 0.6231], ["Lu", 0.8068, 0.9737, 0.8031], ["O", 0.8037, 0.8846, 0.3938], ["Lu", 0.6739, 0.5886, 0.3475], ["Lu", 0.8006, 0.4816, 0.6136], ["O", 0.9991, 0.5006, 0.6219], ["O", 0.8936, 0.8903, 0.7498], ["O", 0.5711, 0.0547, 0.5721], ["Lu", 0.8515, 0.7675, 0.4483], ["O", 0.6765, 0.4067, 0.6774], ["Al", 0.5832, 0.0983, 0.7531], ["O", 0.3555, 0.9244, 0.4053], ["O", 0.1804, 0.4193, 0.5624], ["O", 0.559, 0.0408, 0.6871], ["O", 0.3674, 0.3069, 0.5113], ["O", 0.1209, 0.629, 0.4103], ["O", 0.2482, 0.9464, 0.5328], ["O", 0.7031, 0.4024, 0.5423], ["Lu", 0.1211, 0.8068, 0.3597], ["Lu", 0.2276, 0.8039, 0.466], ["Lu", 0.9027, 0.2348, 0.2987], ["O", 0.9185, 0.674, 0.7141], ["O", 0.7777, 0.2056, 0.3641], ["Lu", 0.4244, 0.4808, 0.2611], ["O", 0.0392, 0.2147, 0.7721], ["Lu", 0.2558, 0.5833, 0.3571], ["Lu", 0.1095, 0.0843, 0.7154], ["O", 0.1483, 0.9818, 0.7965], ["Lu", 0.7667, 0.4513, 0.7501], ["O", 0.3179, 0.176, 0.8926], ["O", 0.1051, 0.4226, 0.307], ["Lu", 0.0976, 0.6343, 0.6954], ["O", 0.4355, 0.9755, 0.7897], ["O", 0.6319, 0.2563, 0.4492], ["Lu", 0.4788, 0.653, 0.6711], ["O", 0.1921, 0.2766, 0.6676], ["Lu", 0.2428, 0.6393, 0.5901], ["O", 0.1614, 0.0151, 0.3356], ["Lu", 0.3942, 0.7715, 0.8126], ["Al", 0.8577, 0.79, 0.6802], ["Al", 0.2736, 0.9497, 0.7652], ["O", 0.9949, 0.1429, 0.35], ["Lu", 0.3193, 0.3182, 0.5896], ["Lu", 0.1981, 0.1826, 0.836], ["Lu", 0.6466, 0.3408, 0.269], ["O", 0.2874, 0.2863, 0.2937], ["O", 0.4527, 0.2946, 0.2189], ["O", 0.2969, 0.5694, 0.2276], ["Lu", 0.2127, 0.2424, 0.3701], ["O", 0.4851, 0.4875, 0.7235], ["O", 0.6367, 0.6366, 0.4944], ["O", 0.9636, 0.0337, 0.8632], ["O", 0.3305, 0.4334, 0.8289], ["O", 0.1883, 0.789, 0.6294], ["O", 0.4748, 0.1364, 0.2973], ["O", 0.6988, 0.7971, 0.6711], ["O", 0.1825, 0.7039, 0.3029], ["O", 0.832, 0.0267, 0.2651], ["O", 0.2926, 0.6362, 0.873], ["O", 0.5855, 0.2556, 0.7629], ["O", 0.7581, 0.5533, 0.4263], ["O", 0.6383, 0.5316, 0.2683], ["Al", 0.9079, 0.2448, 0.7443], ["Lu", 0.8183, 0.3998, 0.406], ["Lu", 0.3944, 0.0011, 0.6272], ["O", 0.0012, 0.9439, 0.654], ["O", 0.7533, 0.5978, 0.8048], ["Lu", 0.2847, 0.1085, 0.2649], ["Lu", 0.1241, 0.3784, 0.48], ["O", 0.9152, 0.3261, 0.4654], ["O", 0.2925, 0.031, 0.7046], ["O", 0.2928, 0.2419, 0.76], ["Lu", 0.9675, 0.77, 0.7892], ["Lu", 0.4888, 0.139, 0.3818], ["H", 0.0202, 0.9377, 0.2079], ["H", 0.7814, 0.9869, 0.2333], ["H", 0.3475, 0.6461, 0.2036], ["H", 0.4723, 0.3061, 0.182], ["H", 0.9472, 0.0082, 0.8996], ["H", 0.3049, 0.4914, 0.851], ["H", 0.3907, 0.1735, 0.912], ["H", 0.2626, 0.6253, 0.9088]]}, "structure_after_r2scan": {"lattice_angstrom": [[11.0, 0.0, 0.0], [-5.5, 9.526, 0.0], [0.0, 0.0, 25.518]], "sites_fractional": [["Mo", 0.1298, 0.6594, 0.0454], ["S", 0.7966, 0.3256, 0.9847], ["S", 0.796, 0.3261, 0.1076], ["Mo", 0.2966, 0.9923, 0.0451], ["S", 0.9629, 0.6594, 0.9844], ["S", 0.9633, 0.6592, 0.1069], ["Mo", 0.1304, 0.1598, 0.0457], ["S", 0.7969, 0.8259, 0.9845], ["S", 0.7969, 0.8256, 0.1071], ["Mo", 0.2963, 0.4925, 0.0462], ["S", 0.9631, 0.1601, 0.9851], ["S", 0.9633, 0.1587, 0.1074], ["Mo", 0.4634, 0.8258, 0.0454], ["S", 0.1287, 0.4909, 0.9852], ["S", 0.1286, 0.493, 0.1072], ["Mo", 0.463, 0.3257, 0.0455], ["S", 0.1301, 0.9931, 0.9842], ["S", 0.131, 0.9932, 0.1066], ["Mo", 0.6302, 0.6589, 0.0456], ["S", 0.2965, 0.3268, 0.9845], ["S", 0.2966, 0.326, 0.1071], ["Mo", 0.7967, 0.9921, 0.0459], ["S", 0.4631, 0.6583, 0.9844], ["S", 0.4642, 0.6599, 0.1067], ["Mo", 0.6309, 0.159, 0.0461], ["S", 0.2968, 0.8259, 0.984], ["S", 0.2966, 0.8258, 0.1066], ["Mo", 0.7963, 0.4921, 0.0457], ["S", 0.4653, 0.1597, 0.985], ["S", 0.4629, 0.1575, 0.1062], ["Mo", 0.9637, 0.8264, 0.0458], ["S", 0.6296, 0.492, 0.9842], ["S", 0.63, 0.4924, 0.1068], ["Mo", 0.9622, 0.3256, 0.0464], ["S", 0.6305, 0.9926, 0.9844], ["S", 0.6299, 0.9916, 0.1071], ["O", 0.236, 0.5424, 0.6776], ["Lu", 0.0465, 0.3282, 0.6351], ["Lu", 0.6947, 0.6915, 0.5755], ["Lu", 0.2644, 0.4153, 0.7452], ["O", 0.8547, 0.6902, 0.6236], ["O", 0.9101, 0.733, 0.3369], ["O", 0.6128, 0.801, 0.8293], ["Lu", 0.7163, 0.0162, 0.644], ["O", 0.4576, 0.7947, 0.6204], ["O", 0.1843, 0.7634, 0.7744], ["O", 0.7289, 0.0276, 0.4888], ["Lu", 0.5846, 0.4147, 0.4849], ["Lu", 0.858, 0.0904, 0.4188], ["O", 0.9559, 0.4227, 0.7473], ["O", 0.0772, 0.9811, 0.2408], ["Lu", 0.559, 0.5901, 0.8038], ["Lu", 0.9494, 0.9415, 0.3187], ["O", 0.6787, 0.3868, 0.3511], ["O", 0.0821, 0.8606, 0.443], ["O", 0.8744, 0.3811, 0.2573], ["Lu", 0.0739, 0.8827, 0.5903], ["O", 0.4981, 0.5366, 0.6126], ["O", 0.9131, 0.8436, 0.5329], ["O", 0.8973, 0.1669, 0.6902], ["O", 0.8754, 0.1869, 0.5847], ["Lu", 0.466, 0.2797, 0.7076], ["O", 0.4676, 0.5872, 0.3363], ["Lu", 0.7403, 0.2227, 0.5237], ["O", 0.3301, 0.7135, 0.5184], ["O", 0.1277, 0.1029, 0.5676], ["Lu", 0.9179, 0.0439, 0.54], ["Lu", 0.0998, 0.5426, 0.2541], ["Lu", 0.5453, 0.8785, 0.5367], ["O", 0.4049, 0.6465, 0.7602], ["O", 0.7573, 0.1248, 0.7839], ["O", 0.3635, 0.1982, 0.4198], ["O", 0.2395, 0.4213, 0.4148], ["Lu", 0.226, 0.0948, 0.4906], ["O", 0.0519, 0.1488, 0.4681], ["O", 0.7187, 0.8919, 0.5777], ["O", 0.4151, 0.2011, 0.6286], ["Lu", 0.8076, 0.9686, 0.8083], ["O", 0.8152, 0.8834, 0.396], ["Lu", 0.6886, 0.5895, 0.3496], ["Lu", 0.8073, 0.4813, 0.619], ["O", 0.0064, 0.5025, 0.6282], ["O", 0.9024, 0.8926, 0.7557], ["O", 0.5817, 0.0589, 0.5783], ["Lu", 0.8561, 0.7669, 0.4538], ["O", 0.6869, 0.4055, 0.6839], ["Al", 0.5935, 0.1014, 0.7597], ["O", 0.3635, 0.92, 0.409], ["O", 0.1888, 0.4189, 0.5691], ["O", 0.5709, 0.0444, 0.6938], ["O", 0.3727, 0.3082, 0.515], ["O", 0.1164, 0.6215, 0.413], ["O", 0.2519, 0.9406, 0.5357], ["O", 0.7127, 0.4027, 0.5469], ["Lu", 0.1232, 0.8007, 0.3627], ["Lu", 0.2321, 0.7988, 0.4695], ["Lu", 0.9146, 0.2343, 0.3029], ["O", 0.9257, 0.6754, 0.7207], ["O", 0.7946, 0.2106, 0.3689], ["Lu", 0.4272, 0.4799, 0.2658], ["O", 0.0532, 0.2238, 0.7798], ["Lu", 0.2657, 0.5831, 0.3632], ["Lu", 0.1156, 0.0869, 0.7194], ["O", 0.159, 0.9839, 0.803], ["Lu", 0.7767, 0.4535, 0.7568], ["O", 0.3299, 0.1726, 0.8967], ["O", 0.1225, 0.4225, 0.3097], ["Lu", 0.1059, 0.6375, 0.7007], ["O", 0.4447, 0.9784, 0.7961], ["O", 0.6461, 0.2591, 0.4531], ["Lu", 0.4883, 0.6564, 0.6761], ["O", 0.2025, 0.2795, 0.6731], ["Lu", 0.2496, 0.6403, 0.5951], ["O", 0.1678, 0.0097, 0.3383], ["Lu", 0.3971, 0.771, 0.8171], ["Al", 0.8647, 0.791, 0.6861], ["Al", 0.2828, 0.9521, 0.7706], ["O", 0.0065, 0.1432, 0.3531], ["Lu", 0.3277, 0.3179, 0.5944], ["Lu", 0.2017, 0.1843, 0.8387], ["Lu", 0.6558, 0.3394, 0.2721], ["O", 0.3072, 0.2876, 0.3009], ["O", 0.4525, 0.2861, 0.2177], ["O", 0.2931, 0.5498, 0.2205], ["Lu", 0.2224, 0.2397, 0.3758], ["O", 0.4954, 0.4896, 0.7295], ["O", 0.6451, 0.6327, 0.4984], ["O", 0.9688, 0.0279, 0.8668], ["O", 0.3435, 0.436, 0.8366], ["O", 0.1961, 0.7906, 0.6354], ["O", 0.4883, 0.1382, 0.3016], ["O", 0.7078, 0.8034, 0.6789], ["O", 0.1943, 0.7018, 0.3064], ["O", 0.835, 0.0247, 0.2688], ["O", 0.2828, 0.633, 0.8769], ["O", 0.5941, 0.2578, 0.7702], ["O", 0.769, 0.5554, 0.4288], ["O", 0.6384, 0.5251, 0.2704], ["Al", 0.9181, 0.2464, 0.7514], ["Lu", 0.8395, 0.4072, 0.411], ["Lu", 0.4037, 0.0011, 0.6345], ["O", 0.0118, 0.9413, 0.66], ["O", 0.7631, 0.6021, 0.8118], ["Lu", 0.2963, 0.1083, 0.2705], ["Lu", 0.1374, 0.3742, 0.4863], ["O", 0.9291, 0.3275, 0.472], ["O", 0.3029, 0.0336, 0.7104], ["O", 0.3013, 0.2432, 0.7657], ["Lu", 0.9767, 0.773, 0.7952], ["Lu", 0.5018, 0.1373, 0.3871], ["H", 0.0327, 0.9824, 0.2086], ["H", 0.7582, 0.9749, 0.245], ["H", 0.3405, 0.6143, 0.1921], ["H", 0.4641, 0.2918, 0.1804], ["H", 0.9504, 0.9971, 0.9027], ["H", 0.3141, 0.4914, 0.8582], ["H", 0.4041, 0.1571, 0.8849], ["H", 0.2014, 0.6052, 0.8983]]}, "definitions": "The barrier for holes is the channel's valence edge less the insulator's, and that for electrons is the insulator's conduction edge less the channel's. By our own rule, the glass's valence edge passes over one filled level for every 20 anions, which in oxides usually puts it 0.2 to 0.7 eV under the highest, and with nitrogen can put it further. Its conduction edge passes over up to as many empty levels that are spread over fewer than ten atoms.", "run_times": ["r²SCAN and HSE06 on the channel in our DFT code, 2 runs (3 to 12 atoms): 8 to 30 s each on 16 vCPUs (AMD EPYC, Intel Xeon).", "melt, quench and vibrations of the glass with PET-MAD, 6 runs (100 atoms): 1,459 to 2,030 s each on 4 vCPUs (AMD EPYC, Intel Xeon).", "r²SCAN relaxation of the glass in our DFT code, 6 runs (100 atoms): 178 to 624 s each on 16 vCPUs (AMD EPYC, Intel Xeon).", "levels of the glass in our DFT code, once with HSE06 and twice with dielectric-dependent PBE0, 6 runs (100 atoms): 453 to 827 s each on 16 vCPUs (AMD EPYC, Intel Xeon).", "melt and quench of the film with PET-MAD, 16 runs (122 atoms): 729 to 2,105 s each on 4 vCPUs (AMD EPYC, Intel Xeon).", "relaxation of the sheet on the film with PET-MAD and D3, 16 runs (158 atoms): 280 to 616 s each on 4 vCPUs (AMD EPYC, Intel Xeon).", "r²SCAN+rVV10 relaxation of the stack in our DFT code, 16 runs (158 atoms): 95 to 241 s each on 16 vCPUs (AMD EPYC, Intel Xeon)."]}